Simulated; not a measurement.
{"material": "amorphous Fe₇₉P₂₁", "nominal_atomic_percent": {"Fe": 79.0, "P": 21.0}, "how_its_cells_were_made": "The learned potential PET-OMat-S 1.0 cooled 4 melts of about 100 atoms (starting temperature 1500 to 1600 K) at 17 to 18 K/ps, with its pressure corrected to DFT's, to 45% of their starting temperature, and then to 300 K in a few ps. VASP, in r²SCAN at one k-point, with collinear spin from a ferromagnetic start, then relaxed each glass's atoms and volume at 0 K. So fast a quench leaves more disorder than a real glass has, and the composition may really crystallise or unmix.", "cell": "Number 3 of 4. One cell's values scatter about the glass's.", "atoms_in_the_cell": {"Fe": 81, "P": 22}, "structure": {"method": "A learned potential's quench, relaxed in r²SCAN by VASP.", "cubic_cell_side_angstrom": 10.686, "positions_angstrom": {"Fe": [[4.89, 5.49, 7.57], [2.08, 1.61, 10.33], [0.3, 10.61, 3.29], [6.38, 6.06, 9.53], [1.69, 5.37, 0.51], [4.66, 2.6, 4.27], [2.45, 7.38, 7.18], [7.16, 8.7, 9.42], [2.07, 4.96, 6.95], [8.55, 2.97, 7.05], [10.02, 4.72, 7.85], [6.66, 7.5, 7.23], [3.29, 0.69, 3.71], [4.93, 2.25, 10.68], [2.21, 8.51, 9.38], [7.6, 1.56, 0.24], [8.64, 7.61, 5.69], [1.75, 9.66, 0.95], [8.53, 1.3, 2.6], [2.86, 4.26, 4.4], [7.08, 5.82, 4.31], [7.83, 0.85, 5.96], [0.62, 10.49, 9.46], [1.48, 2.36, 3.67], [5.45, 10.65, 4.79], [2.15, 2.53, 5.93], [9.93, 0.75, 7.51], [3.36, 7.22, 0.7], [7.88, 9.94, 3.74], [7.86, 9.75, 0.99], [5.3, 6.84, 2.69], [1.4, 7.46, 2.59], [0.15, 4.11, 5.17], [4.75, 5.06, 0.61], [1.65, 1.27, 7.9], [4.88, 5.55, 5.1], [5.85, 7.85, 0.59], [7.97, 7.52, 2.72], [0.85, 4.77, 2.79], [8.83, 4.81, 2.98], [0.71, 6.47, 8.92], [9.9, 8.56, 9.92], [5.87, 10.11, 7.55], [3.77, 0.5, 1.18], [3.52, 0.06, 9.17], [5.93, 0.7, 2.16], [4.68, 8.03, 8.73], [8.77, 6.86, 8.39], [5.96, 8.09, 4.62], [3.93, 0.89, 6.53], [4.04, 9.05, 2.52], [0.9, 8.33, 5.18], [5.84, 10.54, 10.24], [8.23, 4.19, 9.34], [9.01, 3.38, 1.01], [10.15, 1.7, 5.12], [0.78, 3.12, 0.98], [9.95, 6.13, 1.17], [6.01, 2.36, 6.43], [3.26, 5.81, 9.26], [7.49, 1.22, 8.44], [6.01, 3.62, 8.65], [9.67, 10.03, 5.55], [8.54, 9.45, 7.69], [0.16, 8.71, 7.56], [10.01, 8.68, 1.65], [3.34, 7.3, 4.35], [8.16, 3.27, 4.72], [3.12, 5.73, 2.58], [10.19, 0.59, 0.93], [7.16, 5.58, 1.45], [3.4, 2.96, 2.08], [10.1, 6.54, 3.9], [6.61, 3.12, 2.33], [0.08, 6.49, 6.51], [1.42, 0.15, 5.59], [10.0, 2.23, 9.48], [1.42, 3.75, 8.98], [3.57, 2.91, 8.32], [3.58, 9.33, 5.6], [7.25, 5.09, 7.03]], "P": [[1.68, 1.12, 1.83], [2.24, 9.35, 3.73], [8.14, 7.35, 0.28], [4.03, 9.24, 0.09], [2.35, 9.77, 7.46], [5.09, 4.6, 3.02], [5.24, 1.4, 8.53], [7.21, 9.4, 5.87], [4.12, 3.71, 6.29], [6.76, 1.65, 4.13], [10.34, 4.58, 10.16], [4.6, 7.45, 6.37], [10.05, 2.92, 3.09], [8.96, 5.27, 5.59], [6.22, 9.1, 2.52], [9.75, 8.68, 3.81], [0.22, 2.81, 7.14], [0.99, 7.54, 0.34], [8.92, 10.68, 9.7], [3.1, 3.69, 10.49], [6.69, 3.78, 0.17], [1.51, 6.06, 4.71]]}}, "density": {"method": "The volume that VASP's r²SCAN gave after the learned potential's quench.", "known_error": "Against 31 measured amorphous metals it was 3% high on average, and its root-mean-square error in a change was 9%.", "g_per_cm3": 7.08}}